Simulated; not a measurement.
{"formula": "PdAu8Zn2", "space_group": "C2/m", "property": "orbital make-up of the electronic states", "method": {"name": "r²SCAN, with Löwdin's projections of the states", "program": "our DFT code", "known_error": "In our tests on 61 crystals, our DFT code and VASP agreed within 0.05 eV on a centre and 1 point on a share nine times in ten, but another choice of orbitals often changes a share by 10 to 60% of itself, and typically moves a centre by 0.1 eV, or by 0.3 for an early metal's d and 0.7 for a metal's p."}, "notes": ["Our DFT code projects the states on free atoms' orbitals, made orthogonal by Löwdin's method, and our own script averages over energy, so counts and shares are approximate.", "A shell's centre is the mean energy of the middle 80% of its filled states, over all its element's atoms, and its marks are the means around their 10% and 90% points. Its count includes its share of the bonds, so a formally empty shell has one too.", "In our tests against measurement (in arXiv:1505.05245 and arXiv:2007.11150), r²SCAN put the d states of Zn and Cd 1.6 to 3.2 eV too high.", "Energies are from the Fermi level, and states are counted down to −12 eV, or −17 for Zn 3d. A shell may have gaps between its marks, so its centre is a mean and needn't be a level. Weight in a distant band can pull a mark far out, and the centre too.", "Densities of states are of both spins, and are converged to about 5%, except beside narrow peaks and in dips. Those at the Fermi level are averaged over about 0.1 eV, so beside a steep edge they take in its tail.", "These states are calculated without spin–orbit coupling, which would split Au 5d."], "caution": "Some of these results are doubtful; see the notes after them.", "structure": {"cell": {"a": 14.418, "b": 4.071, "c": 6.545, "beta": 107.85}, "sites": [["Pd", "2a", 0, 0, 0], ["Au", "4i", 0.1012, 0, 0.4613], ["Au", "4i", 0.1794, 0, 0.9176], ["Au", "4i", 0.3545, 0, 0.7935], ["Au", "4i", 0.4563, 0, 0.27], ["Zn", "4i", 0.2768, 0, 0.3479]], "relaxed_in": "r²SCAN", "starting_structure": "a calculated one from the Alexandria database"}, "values": {"filled_shells": {"Pd 4d": {"electrons_per_atom": 9.5, "centre_eV": -2.23, "lower_mark_eV": -5.0, "upper_mark_eV": -1.0}, "Au 5d": {"electrons_per_atom": 9.8, "centre_eV": -4.57, "lower_mark_eV": -6.5, "upper_mark_eV": -2.5}, "Zn 3d": {"electrons_per_atom": 10.0, "centre_eV": -7.8, "lower_mark_eV": -8.1, "upper_mark_eV": -6.7}}, "states_at_the_fermi_level_per_eV_per_atom": 0.3, "mean_states_per_eV_per_atom_in_ranges_from_the_fermi_level": {"−1.5 to 0 eV": 0.4, "−0.3 to 0 eV": 0.29, "0 to 0.3 eV": 0.29, "0 to 1.5 eV": 0.27}, "shares_at_the_fermi_level_percent": {"Au 5d": 21, "Pd 4d": 11, "the rest": 67}, "states_at_the_fermi_level_per_eV_per_atom_of_its_element": {"Pd 4d": 0.35, "Au 5d": 0.087, "Zn 3d": 0.006}}, "ground_state": {"method": "r²SCAN", "program": "our DFT code", "energy_above_hull_meV_per_atom": 36, "magnetic_order": "none"}, "notes_on_the_results": {"notes": ["Within 1.5 eV of the Fermi level the density of states, per eV and atom and averaged over about 0.1 eV, is highest (0.95) at the lower end of that range. Within 1.5 eV of the Fermi level it is lowest (0.24) at +1.25 eV.", "The rest of the states lies in shells that aren't named, such as most elements' outer s, or in no orbital, as between the atoms. At the Fermi level it is so large that the named shells are a poor description. Most metals' empty p shells aren't projected on, so their neighbours' counts and shares take in part of that weight."]}, "run_times": {"this_property": ["Our DFT code, r²SCAN single point with density of states (11 atoms, 486 k-points, 3,179-point k-mesh for the density of states): 2.6 min on 16 vCPUs (Intel Xeon)."]}}